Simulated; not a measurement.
{"formula": "Sr8Pd2Au", "space_group": "C2/m", "property": "plasma frequency and Fermi velocity", "method": {"name": "r²SCAN", "program": "The DFT code and BoltzTraP2 26.3.1", "known_error": "In our tests on 28 metals, its plasma frequencies missed the measured ones by 13% in the median and were mostly too high, most of all in the magnets Fe and FeSn, at 1.7 and 2.6 times the measured."}, "notes": ["BoltzTraP2 interpolated the bands from 2570 irreducible k-points. The sums over the Fermi surface are at 300 K, without spin–orbit coupling. The plasma frequency is Drude's, unscreened. All electrons are taken to have one mean free path λ, which isn't calculated. Correlations that make electrons heavier are left out."], "values": {"plasma_frequency_eV": 2.1, "rms_fermi_velocity_1e5_m_per_s": 3.25, "resistivity_times_mean_free_path_1e-16_ohm_m2": 39.8, "lowest_plasma_frequency_eV": 2.01, "highest_plasma_frequency_eV": 2.21, "resistivity_times_mean_free_path_along_best_axis_1e-16_ohm_m2": 38.1, "resistivity_times_mean_free_path_along_worst_axis_1e-16_ohm_m2": 43.2}, "structure": {"cell": {"a": 13.555, "b": 9.496, "c": 7.471, "beta": 107.22}, "sites": [["Sr", "4i", 0.1378, 0, 0.7431], ["Sr", "4i", 0.4193, 0, 0.2395], ["Sr", "8j", 0.1477, 0.2121, 0.2614], ["Pd", "4i", 0.3069, 0, 0.5406], ["Au", "2a", 0, 0, 0]], "relaxed_in": "r²SCAN", "starting_structure": "a calculated one from the Alexandria database"}, "ground_state": {"method": "r²SCAN", "program": "dft", "energy_above_hull_meV_per_atom": 31, "magnetic_order": "none"}, "notes_on_the_results": {"notes": ["The plasma frequency is 2.21 eV at 3° from a, 2.07 along b and 2.01 at 3° from the normal to the ab plane, with a root mean square of 2.10. On their own k-mesh, these sums have 0.67 states per eV and atom at the Fermi level.", "The resistivity times λ is 38.1 × 10⁻¹⁶ Ω m² at 10° from the normal to the bc plane, 38.4 along b and 43.2 at 10° from c, with a harmonic mean of 39.8."]}, "run_times": {"this_property": ["r²SCAN single point with band energies, 10 runs (11 atoms, 105 k-points): from 15 s (bands at 54 k-points) to 70 s (bands at 1,285 k-points) on 16 vCPUs (AMD EPYC), summing to 7.1 min.", "BoltzTraP2, band interpolation and Boltzmann transport, 5 runs (11 atoms, 6 bands): from 2 s (54 irreducible k-points) to 32 s (2,570 irreducible k-points) on 4 vCPUs (AMD EPYC), summing to 43 s.", "Together these used 1.9 vCPU-hours."]}}